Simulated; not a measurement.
{"formula": "Nb2NiZn3", "space_group": "P6_3/mmc", "property": "plasma frequency and Fermi velocity", "method": {"name": "r²SCAN", "program": "The DFT code and BoltzTraP2 26.3.1", "known_error": "In our tests on 28 metals, its plasma frequencies missed the measured ones by 13% in the median and were mostly too high, most of all in the magnets Fe and FeSn, at 1.7 and 2.6 times the measured."}, "notes": ["BoltzTraP2 interpolated the bands from 1596 irreducible k-points. The sums over the Fermi surface are at 300 K, without spin–orbit coupling. The plasma frequency is Drude's, unscreened. All electrons are taken to have one mean free path λ, which isn't calculated. Correlations that make electrons heavier are left out.", "These are the figures of the magnetic order that is given, and can change much with that order."], "caution": "The crystal's structure or ground state is in some doubt; see the notes after the results.", "structure": {"cell": {"a": 4.973, "c": 7.957}, "sites": [["Nb", "4f", "1/3", "2/3", 0.0637], ["Ni", "2a", 0, 0, 0], ["Zn", "6h", 0.8317, 0.6634, 0.25]], "relaxed_in": "r²SCAN", "starting_structure": "a calculated one from the Alexandria database"}, "values": {"plasma_frequency_eV": 3.18, "rms_fermi_velocity_1e5_m_per_s": 2.88, "resistivity_times_mean_free_path_1e-16_ohm_m2": 15.8, "lowest_plasma_frequency_eV": 3.15, "highest_plasma_frequency_eV": 3.23, "resistivity_times_mean_free_path_along_best_axis_1e-16_ohm_m2": 14.1, "resistivity_times_mean_free_path_along_worst_axis_1e-16_ohm_m2": 16.9, "spin_polarisation_of_current_percent": 30}, "ground_state": {"method": "r²SCAN", "program": "dft", "energy_above_hull_meV_per_atom": 35, "magnetic_order": "ferromagnetic"}, "notes_on_the_results": {"notes": ["The plasma frequency is 3.15 eV in the ab plane and 3.23 along c, with a root mean square of 3.18.", "The resistivity times λ is 16.9 × 10⁻¹⁶ Ω m² in the ab plane and 14.1 along c, with a harmonic mean of 15.8.", "The mean plasma frequency is 2.56 eV for the majority spin and 1.88 eV for the minority spin, which add in squares. In these sums the two spins have 0.25 and 0.41 states per eV and atom, with root-mean-square velocities of 3.77 and 2.16 × 10⁵ m/s. With one relaxation time, the current's spin polarisation is 30%, in favour of the majority spin.", "The remaining notes are on the crystal's structure and ground state.", "DFT often gives a metal weak moments that the real one lacks, so this one's may not be real."]}, "run_times": {"this_property": ["r²SCAN single point with band energies, 11 runs (12 atoms, 700 k-points, spin-polarised): from 18 s (bands at 56 k-points) to 61 s (bands at 320 k-points) on 16 vCPUs (AMD EPYC), summing to 6.5 min.", "BoltzTraP2, band interpolation and Boltzmann transport, 5 runs (12 atoms): from 5 s (17 bands, 105 irreducible k-points) to 30 s (18 bands, 1,596 irreducible k-points) on 4 vCPUs (AMD EPYC), summing to 56 s.", "Together these used 1.8 vCPU-hours."]}}